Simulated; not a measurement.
{"material": "amorphous InPrO₃ on GaN", "family": "amorphous insulators on GaN and silicon carbide", "design": {"channel": "GaN", "host": "In", "guest": "Pr", "share": 0.5, "nitrogen": 0}, "what": "one cell of amorphous InPrO₃", "formula": "In21Pr21O63", "method": "Quenched from the melt with the learned potential PET-MAD, which also gave the vibrations, and relaxed with its cell in r²SCAN (our DFT code). The gap with vibrations is from one snapshot, so its difference from the gap at rest is noisy. A gap is at Γ. It passes over one filled level for every 20 anions, and up to as many empty ones that are spread over fewer than ten atoms. The optical permittivity is from r²SCAN in VASP.", "check_against_measurements": {"summary": "Barriers for holes were compared with 18 photoemission values from three groups, mostly of simple oxides on GaN. A change of insulator within one group's values was 0.63 eV off, against 1.03 eV for predicting no change, but among the metal oxides alone it was hardly better than predicting no change. Barriers for electrons failed the same check (1.6 eV off, no better than no change), and oxynitrides, the interface's own dipole and the other properties are unchecked.", "properties": {"barrier for holes": {"bar": "missed, with an error in a change of 0.63 eV, where 0.5 was allowed and predicting no change gives 1.03", "least_change_taken_as_resolved": "0.65 eV"}}, "failed": {"barrier for electrons": "an error in a change of 1.63 eV, against a bar of 0.50 and 1.60 for predicting no change"}}, "known_limit": "Against 12 measured cases on GaN and SiC, ten of this method's conduction edges were within about 0.8 eV, as often high as low. MgO's was about 3 eV too low, and that of an oxide of Al and Ti 1.5 eV too high. So a change in the barrier for electrons between insulators was no better than predicting none. Where our DFT code holds a lanthanide's 4f shell in the core, it uses pslibrary's PAW files with an added f projector. That projector was set by agreement with VASP, so a repeat in VASP isn't wholly independent.", "caveats": ["The learned potential treated Pr as La. DFT has Pr with its 4f shell in the core, so the edges leave out any 4f levels.", "By our own rule, a cell is partly crystallised if its cations' strongest Bragg peak is over half a perfect crystal's. Glassy ones have 0.15 to 0.4 of it, and some lie between.", "The hybrid's gaps of these glasses can miss those of real films by about 2 eV either way. Silica's is 9.9 eV against a measured 8.9 (Afanas'ev and Stesmans, 2000), and MgO's barriers on GaN are 2.3 eV for holes and 0.1 for electrons, against a measured 1.2 and 2.8 (Supardan and colleagues, 2019)."], "quench_ps": 14.1, "partly_crystallised": false, "density_g_cm3": 6.398, "optical_permittivity_zz": 4.078, "gap_ev": {"r2scan": 2.548, "hse06": 3.486, "dielectric_dependent_pbe0": 4.171, "dielectric_dependent_pbe0_with_vibrations": 3.867}, "cations": {"In": {"anions_around": 5.19, "median_bond_angstrom": 2.152}, "Pr": {"anions_around": 6.762, "median_bond_angstrom": 2.462}}, "largest_force_left_ev_angstrom": 0.038, "structure_from_learned_potential": {"lattice_angstrom": [[12.053, 0.0, 0.0], [0.0, 12.053, 0.0], [0.0, 0.0, 12.053]], "sites_fractional": [["O", 0.2053, 0.5955, 0.5835], ["In", 0.8507, 0.392, 0.4487], ["Pr", 0.7177, 0.3171, 0.1578], ["Pr", 0.3915, 0.6418, 0.1346], ["In", 0.1763, 0.5844, 0.2748], ["In", 0.544, 0.1245, 0.3324], ["O", 0.0821, 0.1248, 0.8224], ["O", 0.5434, 0.5251, 0.183], ["O", 0.5718, 0.2817, 0.0121], ["O", 0.5559, 0.2691, 0.2497], ["O", 0.6791, 0.767, 0.9881], ["O", 0.5855, 0.2474, 0.719], ["Pr", 0.1263, 0.8496, 0.0969], ["Pr", 0.5871, 0.0637, 0.595], ["O", 0.2763, 0.5949, 0.8644], ["Pr", 0.8987, 0.1282, 0.9255], ["In", 0.7758, 0.0057, 0.1774], ["Pr", 0.2232, 0.1661, 0.9605], ["In", 0.552, 0.1623, 0.8805], ["In", 0.6311, 0.7781, 0.8231], ["O", 0.5544, 0.9018, 0.4474], ["O", 0.2941, 0.481, 0.1796], ["O", 0.4923, 0.7924, 0.2155], ["O", 0.8413, 0.9744, 0.0302], ["O", 0.7393, 0.4761, 0.0254], ["In", 0.6531, 0.6193, 0.0741], ["Pr", 0.456, 0.9596, 0.0907], ["O", 0.9175, 0.9533, 0.8217], ["O", 0.1738, 0.3524, 0.8294], ["Pr", 0.2964, 0.1118, 0.5052], ["O", 0.8773, 0.5618, 0.4631], ["O", 0.5962, 0.6459, 0.7024], ["Pr", 0.8031, 0.5911, 0.6569], ["O", 0.7284, 0.1777, 0.8709], ["O", 0.1556, 0.3033, 0.0805], ["Pr", 0.0221, 0.2372, 0.1967], ["O", 0.103, 0.457, 0.3665], ["In", 0.3398, 0.3458, 0.7977], ["Pr", 0.5439, 0.3629, 0.5599], ["O", 0.0048, 0.3947, 0.5795], ["O", 0.7139, 0.6802, 0.2266], ["O", 0.5202, 0.5839, 0.954], ["O", 0.1002, 0.0697, 0.1302], ["Pr", 0.1816, 0.4747, 0.0007], ["In", 0.4319, 0.618, 0.7982], ["O", 0.3897, 0.0501, 0.3319], ["O", 0.179, 0.2392, 0.5931], ["O", 0.736, 0.4257, 0.322], ["O", 0.0644, 0.7968, 0.917], ["In", 0.767, 0.257, 0.7138], ["Pr", 0.1154, 0.6592, 0.7845], ["O", 0.9513, 0.7769, 0.1504], ["O", 0.3203, 0.662, 0.3363], ["O", 0.6813, 0.1133, 0.4326], ["Pr", 0.0961, 0.825, 0.5335], ["In", 0.8833, 0.4256, 0.9221], ["O", 0.6472, 0.8878, 0.6792], ["In", 0.3507, 0.5975, 0.4963], ["Pr", 0.8848, 0.7227, 0.3176], ["O", 0.3573, 0.1318, 0.1073], ["O", 0.6061, 0.002, 0.2091], ["O", 0.3774, 0.1785, 0.8231], ["In", 0.6351, 0.8316, 0.3091], ["O", 0.4014, 0.7476, 0.5609], ["O", 0.4056, 0.0053, 0.6162], ["O", 0.4738, 0.2019, 0.4933], ["O", 0.803, 0.7538, 0.7709], ["O", 0.7981, 0.9054, 0.3174], ["O", 0.4459, 0.4547, 0.7202], ["O", 0.2037, 0.9472, 0.4401], ["In", 0.2444, 0.0707, 0.2322], ["Pr", 0.5972, 0.4234, 0.885], ["In", 0.0921, 0.9484, 0.8258], ["Pr", 0.8734, 0.7971, 0.9662], ["O", 0.2884, 0.9017, 0.1892], ["O", 0.4577, 0.7832, 0.8358], ["O", 0.9015, 0.3012, 0.0452], ["O", 0.3625, 0.3822, 0.9653], ["O", 0.0079, 0.5403, 0.9053], ["O", 0.1796, 0.1964, 0.3381], ["O", 0.7948, 0.0947, 0.6321], ["O", 0.9877, 0.6653, 0.6382], ["O", 0.494, 0.5136, 0.4521], ["In", 0.5714, 0.7661, 0.567], ["In", 0.1046, 0.3075, 0.4531], ["In", 0.0499, 0.5565, 0.5105], ["Pr", 0.3672, 0.8542, 0.3782], ["O", 0.175, 0.8552, 0.708], ["O", 0.7648, 0.4567, 0.7933], ["O", 0.2347, 0.9655, 0.9349], ["O", 0.5109, 0.0004, 0.9101], ["O", 0.1887, 0.6637, 0.1196], ["O", 0.6713, 0.697, 0.4414], ["In", 0.0668, 0.2835, 0.7159], ["In", 0.8267, 0.9155, 0.6827], ["O", 0.945, 0.2549, 0.3997], ["O", 0.8349, 0.1562, 0.2259], ["In", 0.6241, 0.5585, 0.3363], ["Pr", 0.4084, 0.3263, 0.142], ["Pr", 0.8572, 0.0732, 0.4377], ["Pr", 0.3613, 0.9357, 0.7831], ["O", 0.9173, 0.2907, 0.7965], ["O", 0.0726, 0.6912, 0.3809], ["O", 0.7393, 0.3678, 0.5774], ["O", 0.9197, 0.9053, 0.5371]]}, "structure_after_r2scan": {"lattice_angstrom": [[12.493, -0.039, 0.561], [-0.039, 11.887, -0.494], [0.561, -0.494, 11.193]], "sites_fractional": [["O", 0.2003, 0.5534, 0.58], ["In", 0.8635, 0.3988, 0.4208], ["Pr", 0.7064, 0.3314, 0.1489], ["Pr", 0.3975, 0.6372, 0.1327], ["In", 0.1786, 0.596, 0.274], ["In", 0.5448, 0.1281, 0.3036], ["O", 0.0736, 0.1096, 0.9122], ["O", 0.5485, 0.5317, 0.1931], ["O", 0.5526, 0.2692, 0.0504], ["O", 0.5133, 0.2962, 0.3156], ["O", 0.688, 0.7853, 0.0224], ["O", 0.5935, 0.2382, 0.7395], ["Pr", 0.1239, 0.8364, 0.1105], ["Pr", 0.5432, 0.0696, 0.6327], ["O", 0.2992, 0.5568, 0.8287], ["Pr", 0.8862, 0.1176, 0.8666], ["In", 0.7417, 0.0198, 0.1177], ["Pr", 0.2622, 0.1594, 0.9304], ["In", 0.5921, 0.1442, 0.9086], ["In", 0.6373, 0.8309, 0.8576], ["O", 0.5421, 0.8675, 0.4498], ["O", 0.2953, 0.4764, 0.1741], ["O", 0.482, 0.7969, 0.208], ["O", 0.8969, 0.0026, 0.034], ["O", 0.7444, 0.4866, 0.0186], ["In", 0.6518, 0.627, 0.0775], ["Pr", 0.4265, 0.9426, 0.0666], ["O", 0.9684, 0.9665, 0.7286], ["O", 0.2051, 0.314, 0.7957], ["Pr", 0.2844, 0.1467, 0.5219], ["O", 0.8833, 0.5714, 0.4518], ["O", 0.6169, 0.6798, 0.7369], ["Pr", 0.7996, 0.6159, 0.6596], ["O", 0.7347, 0.2494, 0.8987], ["O", 0.1661, 0.2793, 0.0748], ["Pr", 0.0118, 0.1835, 0.1291], ["O", 0.0897, 0.4643, 0.3395], ["In", 0.3592, 0.3774, 0.7544], ["Pr", 0.5685, 0.3482, 0.5159], ["O", 0.9934, 0.4112, 0.5601], ["O", 0.709, 0.6923, 0.2444], ["O", 0.5207, 0.5841, 0.9651], ["O", 0.0878, 0.0249, 0.1966], ["Pr", 0.1983, 0.4492, 0.9922], ["In", 0.4606, 0.627, 0.8006], ["O", 0.3928, 0.0579, 0.345], ["O", 0.1177, 0.2232, 0.5661], ["O", 0.7208, 0.4265, 0.3381], ["O", 0.0567, 0.7914, 0.9175], ["In", 0.7686, 0.2724, 0.7019], ["Pr", 0.1295, 0.6466, 0.7721], ["O", 0.9505, 0.7622, 0.1547], ["O", 0.315, 0.6692, 0.3573], ["O", 0.6204, 0.1322, 0.4591], ["Pr", 0.0682, 0.8681, 0.5422], ["In", 0.8769, 0.4122, 0.9093], ["O", 0.6319, 0.9076, 0.687], ["In", 0.3508, 0.5938, 0.5107], ["Pr", 0.8692, 0.7436, 0.3431], ["O", 0.3382, 0.1183, 0.1076], ["O", 0.5786, 0.9997, 0.1706], ["O", 0.4546, 0.0535, 0.8593], ["In", 0.6227, 0.8495, 0.2756], ["O", 0.4122, 0.7175, 0.6383], ["O", 0.3719, 0.9993, 0.6072], ["O", 0.4124, 0.2622, 0.604], ["O", 0.8037, 0.7937, 0.7824], ["O", 0.7683, 0.9342, 0.2785], ["O", 0.5045, 0.4605, 0.7203], ["O", 0.1955, 0.9738, 0.438], ["In", 0.2347, 0.0588, 0.2597], ["Pr", 0.5908, 0.4047, 0.8888], ["In", 0.0952, 0.9426, 0.8399], ["Pr", 0.8766, 0.8088, 0.9885], ["O", 0.2865, 0.8833, 0.1957], ["O", 0.4625, 0.8034, 0.8986], ["O", 0.8934, 0.2981, 0.0438], ["O", 0.3705, 0.3419, 0.938], ["O", 0.0342, 0.4859, 0.8583], ["O", 0.2381, 0.2313, 0.3354], ["O", 0.785, 0.0939, 0.6442], ["O", 0.9914, 0.6802, 0.6514], ["O", 0.5, 0.5258, 0.4719], ["In", 0.5768, 0.7622, 0.5821], ["In", 0.0948, 0.3068, 0.4138], ["In", 0.0455, 0.5707, 0.5015], ["Pr", 0.3616, 0.8687, 0.3921], ["O", 0.1816, 0.8366, 0.6977], ["O", 0.766, 0.453, 0.7674], ["O", 0.2405, 0.9454, 0.9347], ["O", 0.6951, 0.0067, 0.9291], ["O", 0.1982, 0.6495, 0.0992], ["O", 0.703, 0.6756, 0.4902], ["In", 0.0697, 0.3448, 0.7043], ["In", 0.8125, 0.9232, 0.664], ["O", 0.9477, 0.249, 0.3434], ["O", 0.7425, 0.1656, 0.2321], ["In", 0.6276, 0.5721, 0.3512], ["Pr", 0.3812, 0.3074, 0.1765], ["Pr", 0.8074, 0.102, 0.4182], ["Pr", 0.3536, 0.8874, 0.7632], ["O", 0.9253, 0.2804, 0.7711], ["O", 0.0706, 0.7145, 0.3854], ["O", 0.7588, 0.3017, 0.5252], ["O", 0.8876, 0.8981, 0.4892]]}, "run_times": ["r²SCAN and HSE06 on the channel's crystal in our DFT code (4 atoms): 11 s on 16 vCPUs (Intel Xeon).", "melt, quench and vibrations of the glass with PET-MAD, 6 runs (105 atoms): 906 to 2,257 s each on 4 vCPUs (AMD EPYC, Intel Xeon).", "r²SCAN relaxation of the glass in our DFT code, 6 runs (105 atoms): 140 to 1,167 s each on 16 vCPUs (AMD EPYC, Intel Xeon).", "levels of the glass in our DFT code, once with HSE06 and twice with dielectric-dependent PBE0, 6 runs (105 atoms): 323 to 586 s each on 16 vCPUs (AMD EPYC, Intel Xeon).", "melt and quench of the insulator on the channel with PET-MAD, 10 runs (287 atoms): 722 to 1,549 s each on 16 vCPUs (AMD EPYC, Intel Xeon).", "r²SCAN relaxation of the stack in our DFT code, 10 runs (377 atoms): 422 to 838 s each on 16 vCPUs (AMD EPYC, Intel Xeon)."]}